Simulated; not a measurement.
{"formula": "Pd3Au4Zn4", "space_group": "Immm", "property": "plasma frequency and Fermi velocity", "method": {"name": "r²SCAN", "program": "The DFT code and BoltzTraP2 26.3.1", "known_error": "In our tests on 28 metals, its plasma frequencies missed the measured ones by 13% in the median and were mostly too high, most of all in the magnets Fe and FeSn, at 1.7 and 2.6 times the measured."}, "notes": ["BoltzTraP2 interpolated the bands from 7046 irreducible k-points. The sums over the Fermi surface are at 300 K, without spin–orbit coupling. The plasma frequency is Drude's, unscreened. All electrons are taken to have one mean free path λ, which isn't calculated. Correlations that make electrons heavier are left out."], "values": {"plasma_frequency_eV": 6.7, "rms_fermi_velocity_1e5_m_per_s": 10.1, "resistivity_times_mean_free_path_1e-16_ohm_m2": 11.5, "lowest_plasma_frequency_eV": 6.45, "highest_plasma_frequency_eV": 6.99, "resistivity_times_mean_free_path_along_best_axis_1e-16_ohm_m2": 10.5, "resistivity_times_mean_free_path_along_worst_axis_1e-16_ohm_m2": 13.7}, "structure": {"cell": {"a": 2.898, "b": 3.302, "c": 35.144}, "sites": [["Pd", "2a", 0, 0, 0], ["Pd", "4i", 0, 0, 0.362], ["Au", "4i", 0, 0, 0.0856], ["Au", "4i", 0, 0, 0.2781], ["Zn", "4i", 0, 0, 0.1766], ["Zn", "4i", 0, 0, 0.458]], "relaxed_in": "r²SCAN", "starting_structure": "a calculated one from the Alexandria database"}, "ground_state": {"method": "r²SCAN", "program": "dft", "energy_above_hull_meV_per_atom": 26, "magnetic_order": "none"}, "notes_on_the_results": {"notes": ["The plasma frequency is 6.99 eV along b, 6.66 along a and 6.45 along c, with a root mean square of 6.70. On their own k-mesh, these sums have 0.26 states per eV and atom at the Fermi level.", "The resistivity times λ is 10.5 × 10⁻¹⁶ Ω m² along b, 10.8 along a and 13.7 along c, with a harmonic mean of 11.5.", "The remaining notes are on the crystal's structure and ground state.", "The crystal's relaxation began in space group C2/m with 11 atoms in the primitive cell, and ended within 0.03 Å of the higher symmetry of space group Immm."]}, "run_times": {"this_property": ["r²SCAN single point with band energies, 18 runs (11 atoms, 280 k-points): from 14 s (bands at 121 k-points) to 36 s (bands at 862 k-points) on 16 vCPUs (AMD EPYC), summing to 8.5 min.", "BoltzTraP2, band interpolation and Boltzmann transport, 4 runs (11 atoms, 10 bands): from 19 s (121 irreducible k-points) to 73 s (2,585 irreducible k-points) on 4 vCPUs (AMD EPYC), summing to 2.4 min.", "BoltzTraP2, band interpolation and Boltzmann transport (11 atoms, 10 bands, 7,046 irreducible k-points): 2.2 min on 32 vCPUs (Intel Xeon).", "Together these used 3.6 vCPU-hours."]}}